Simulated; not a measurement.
{"material": "amorphous SiO₂/largely crystalline HfO₂ with an oxide layer of 50% La and 50% Tm", "family": "dipole layers between amorphous silica and largely crystalline hafnia", "design": {"dopant": "La", "codopant": "Tm", "share": 50}, "added_cations_1e14_per_cm2": {"La": 3.63, "Tm": 3.63}, "method": "Learned potentials made this structure. NEP89 quenched the two films, and PET-MAD relaxed them, and then, with every mass set to 25 u, melted the middle of the stack at 5000 K, held it at 3200 K for 4.5 ps, cooled it to 1400 K in 9 ps and then to 100 K, and relaxed it. r²SCAN in our DFT code at 500 eV (PAW, Γ point, dipole correction) then relaxed it for up to 12 steps, towards 0.12 eV/Å. Atoms tagged 0 stayed where the potentials put them, and those tagged 2 moved as one body. The undoped stacks' and crystalline oxides' values were calculated beforehand in our DFT code, with the same PAW files. A threshold shift is the vacuum step of a blank, which is the same stack with a layer of HfO₂, less this stack's. The learned potential is poor for open 4f shells, so it melted Lu in place of Tm, and only the DFT relaxation tells the two apart. There Tm is trivalent, with its 4f electrons held in the core, so their levels are left out of the gap.", "check_against_measurements": "This method missed its check: for six elements, differences between mean shifts were 0.32 V off, where 0.25 was allowed and predicting no change gives 0.44. That supports a large change's direction, and not its size. The other quantities are unchecked. No measured shift was compared for Tm.", "limits": "There is no silicon channel, gate metal or fixed charge, and the layer was put at the interface by hand. The potentials have no explicit long-range electrostatics. PET-MAD's energies favour large dipoles more than r²SCAN's do, so it probably exaggerates differences between layers. The slab's free faces can set its gap. The melt's height is fixed by an assumed volume for each oxide, which the added thickness mostly repeats.", "note": "This is one small glass. Its step scatters from glass to glass by 0.6 to 1.2 V, depending on the layer, so only the mean of many is a prediction. A state's shares are as our DFT code divides it among the atoms, and another division would give other shares.", "caution": "Some of these results are doubtful; see the notes after them.", "zero_of_the_shifts": "The blank only adds HfO₂ to HfO₂, which should shift nothing, yet its vacuum step lies 0.26 ± 0.05 V from that of the stack with no layer, for an unknown cause. So the zero of these shifts is unsure by about that much, and those from the blank were mostly more negative than the measured ones.", "threshold_shift_of_all_cells_V": {"mean": -0.441, "standard_error": 0.075, "cells": 128, "mean_from_the_stack_with_no_layer": -0.177}, "r2SCAN": {"vacuum_step_hafnia_less_silica_eV": -1.07, "slab_gap_eV": 4.18, "highest_filled_state_shares": {"O": 0.93, "Si": 0.0, "Hf": 0.04, "La": 0.02, "Tm": 0.01}, "lowest_empty_state_shares": {"O": 0.49, "Si": 0.01, "Hf": 0.38, "La": 0.03, "Tm": 0.08}, "threshold_shift_V": 0.102, "largest_force_left_eV_per_angstrom": 0.146, "dopants": {"La": {"effective_coordination_number": 5.21, "oxygen_bond_angstrom": 2.417, "share_of_its_oxygens_on_Si": 0.43, "share_of_its_oxygens_on_Hf": 0.52}, "Tm": {"effective_coordination_number": 4.62, "oxygen_bond_angstrom": 2.17, "share_of_its_oxygens_on_Si": 0.22, "share_of_its_oxygens_on_Hf": 0.72}}, "Si_O_Si_bridges": 41, "oxygens_on_one_Si": 14, "O_O_bonds": 0}, "structure_from_the_learned_potentials": {"cell_angstrom": [10.5, 10.5, 29.0], "elements": "O O O Si O O Si O O Si Si Si O O Si Si O Si O Si O Si Si Si O O Si O Si O O O Si Si O O Si O O Si O O Si O O O O O O O O O O Si O Si Si O O Si O O O O O O O O Si O O O O Hf Hf O O O O O O O O Hf Hf O O Hf O O O Hf O O O O Hf Hf O O O O Hf O Hf O O O Hf O Hf Hf O O O O O Hf Hf Hf O O O Hf Hf O O Hf O Hf O O O Hf O Hf O O O O Hf O Hf O O La O O La O O O O Tm Tm O O O La Tm O O Tm La", "tags": "01101111001111000100001000001101110101111011110100001100111001111000101021211221222121121211111111222211122221221211122112212211122222112112221111111111111111111111", "positions_angstrom": [[9.99, 1.163, 5.22], [3.891, 2.856, 11.654], [7.568, 1.261, 13.33], [6.334, 0.602, 7.01], [10.039, 8.056, 9.188], [8.204, 3.939, 14.876], [9.473, 4.686, 14.138], [9.936, 6.59, 11.412], [8.33, 4.993, 7.712], [7.31, 4.896, 8.977], [0.564, 1.906, 9.123], [4.445, 8.452, 9.767], [5.665, 9.336, 10.427], [10.059, 2.64, 10.219], [10.016, 8.405, 7.601], [2.273, 7.023, 6.83], [2.165, 5.665, 5.932], [7.353, 3.957, 16.307], [5.89, 4.426, 8.296], [10.462, 2.546, 6.009], [2.137, 4.033, 8.001], [7.879, 7.685, 5.787], [2.479, 3.344, 10.959], [8.198, 4.75, 6.096], [9.816, 9.944, 7.1], [5.176, 10.099, 6.458], [4.969, 8.501, 6.68], [7.59, 0.715, 5.991], [8.596, 0.368, 12.421], [7.368, 3.835, 10.198], [8.616, 7.689, 7.224], [4.708, 7.938, 13.388], [10.258, 2.82, 11.838], [9.614, 6.6, 9.856], [2.608, 6.528, 8.355], [7.997, 6.248, 9.69], [9.007, 10.452, 5.775], [9.288, 3.943, 12.592], [2.543, 4.864, 10.418], [6.607, 0.096, 10.02], [2.013, 2.434, 9.718], [3.49, 7.952, 6.235], [4.361, 6.652, 12.39], [9.032, 9.435, 12.958], [7.966, 0.251, 10.882], [4.64, 0.676, 13.132], [8.546, 9.016, 5.023], [1.274, 9.101, 11.427], [6.987, 0.029, 8.375], [0.841, 7.789, 6.879], [8.214, 6.169, 5.253], [1.482, 3.083, 5.648], [4.199, 7.277, 10.866], [4.289, 1.225, 11.649], [6.249, 7.796, 5.942], [5.566, 3.624, 6.897], [1.82, 5.276, 9.016], [2.946, 6.04, 13.017], [0.85, 0.315, 9.399], [2.477, 4.132, 6.416], [10.492, 2.224, 7.592], [9.978, 1.338, 12.443], [5.606, 1.307, 10.646], [3.05, 9.229, 9.446], [6.303, 2.725, 16.009], [5.664, 2.043, 7.21], [4.088, 3.887, 6.269], [4.992, 8.235, 8.269], [1.951, 10.021, 10.346], [6.736, 4.058, 5.849], [0.227, 5.544, 9.165], [9.41, 3.754, 5.666], [3.487, 0.415, 21.963], [1.111, 2.135, 18.571], [2.074, 5.671, 22.448], [6.804, 7.885, 17.977], [7.292, 0.394, 17.822], [8.695, 2.173, 23.928], [8.697, 9.169, 23.929], [10.494, 7.53, 19.819], [0.959, 0.422, 22.163], [6.21, 3.923, 22.163], [0.637, 9.172, 23.975], [2.607, 7.986, 16.472], [9.991, 0.421, 23.555], [7.512, 2.069, 20.293], [9.159, 9.157, 18.41], [2.075, 9.171, 22.448], [10.283, 0.722, 19.395], [8.696, 5.673, 23.93], [2.583, 3.678, 18.178], [5.91, 5.994, 18.319], [10.491, 3.674, 19.246], [0.874, 1.892, 16.668], [4.644, 0.956, 18.228], [5.214, 3.983, 18.553], [3.504, 0.289, 19.791], [2.289, 4.79, 14.464], [8.738, 7.416, 21.971], [3.445, 9.169, 23.921], [8.739, 0.417, 21.972], [0.637, 2.172, 23.976], [5.715, 9.671, 17.695], [2.013, 6.207, 15.84], [8.553, 7.534, 19.619], [6.211, 0.424, 22.163], [3.486, 3.919, 21.965], [0.958, 3.921, 22.16], [4.738, 7.421, 23.55], [6.253, 9.879, 15.496], [7.327, 9.173, 22.456], [2.073, 2.173, 22.448], [7.514, 9.186, 20.364], [5.885, 2.172, 23.976], [4.684, 9.112, 19.446], [6.603, 5.371, 16.521], [9.16, 6.482, 17.836], [4.738, 0.421, 23.548], [9.991, 3.921, 23.554], [0.642, 9.229, 18.846], [3.491, 3.55, 15.22], [0.96, 7.421, 22.162], [6.212, 7.423, 22.165], [3.498, 7.429, 19.799], [4.738, 3.921, 23.549], [5.885, 5.671, 23.977], [2.095, 0.226, 18.394], [4.487, 9.584, 14.364], [2.234, 9.18, 20.383], [7.325, 2.173, 22.455], [3.444, 2.17, 23.919], [3.446, 5.673, 23.92], [0.638, 5.67, 23.975], [9.991, 7.421, 23.554], [9.279, 10.277, 15.571], [8.316, 0.356, 19.587], [3.488, 7.417, 21.964], [7.491, 5.767, 19.984], [2.633, 2.179, 20.25], [8.736, 3.92, 21.972], [7.326, 5.672, 22.457], [5.885, 9.174, 23.976], [3.649, 4.158, 19.873], [8.27, 3.551, 17.546], [1.324, 3.274, 12.133], [0.736, 5.606, 18.22], [5.482, 5.5, 12.434], [2.946, 0.527, 11.178], [0.241, 7.91, 12.912], [2.033, 7.7, 18.376], [4.183, 9.192, 16.435], [2.424, 9.354, 14.7], [0.414, 4.153, 14.619], [0.77, 0.194, 15.54], [4.372, 2.808, 16.992], [0.755, 8.896, 16.73], [4.807, 5.907, 20.118], [9.367, 6.277, 14.361], [6.634, 3.598, 12.197], [8.429, 3.828, 19.63], [2.272, 5.643, 20.214], [4.195, 6.844, 17.798], [7.584, 0.987, 15.488], [8.646, 8.022, 16.232]]}, "structure_after_r2SCAN": {"cell_angstrom": [10.5, 10.5, 29.0], "elements": "O O O Si O O Si O O Si Si Si O O Si Si O Si O Si O Si Si Si O O Si O Si O O O Si Si O O Si O O Si O O Si O O O O O O O O O O Si O Si Si O O Si O O O O O O O O Si O O O O Hf Hf O O O O O O O O Hf Hf O O Hf O O O Hf O O O O Hf Hf O O O O Hf O Hf O O O Hf O Hf Hf O O O O O Hf Hf Hf O O O Hf Hf O O Hf O Hf O O O Hf O Hf O O O O Hf O Hf O O La O O La O O O O Tm Tm O O O La Tm O O Tm La", "tags": "01101111001111000100001000001101110101111011110100001100111001111000101021211221222121121211111111222211122221221211122112212211122222112112221111111111111111111111", "positions_angstrom": [[9.99, 1.163, 5.22], [3.772, 2.853, 11.546], [7.426, 1.305, 13.194], [6.334, 0.602, 7.01], [10.036, 8.048, 9.18], [7.628, 4.25, 14.313], [9.045, 4.915, 13.81], [10.046, 6.476, 11.331], [8.33, 4.993, 7.712], [7.31, 4.896, 8.977], [0.484, 1.881, 9.106], [4.379, 8.465, 9.72], [5.57, 9.363, 10.421], [9.934, 2.571, 10.177], [10.016, 8.405, 7.601], [2.273, 7.023, 6.83], [2.165, 5.665, 5.932], [6.665, 4.083, 15.654], [5.89, 4.426, 8.296], [10.462, 2.546, 6.009], [2.137, 4.033, 8.001], [7.879, 7.685, 5.787], [2.368, 3.39, 10.922], [8.198, 4.75, 6.096], [9.816, 9.944, 7.1], [5.176, 10.099, 6.458], [4.969, 8.501, 6.68], [7.59, 0.715, 5.991], [8.52, 0.412, 12.415], [7.341, 3.844, 10.19], [8.616, 7.689, 7.224], [4.567, 7.887, 13.257], [10.091, 2.892, 11.759], [9.617, 6.572, 9.808], [2.608, 6.528, 8.355], [7.993, 6.265, 9.673], [9.007, 10.452, 5.775], [9.094, 4.035, 12.351], [2.465, 4.892, 10.386], [6.56, 0.085, 10.0], [1.882, 2.45, 9.734], [3.49, 7.952, 6.235], [4.176, 6.626, 12.26], [9.181, 9.605, 13.098], [7.919, 0.139, 10.894], [4.56, 0.755, 12.983], [8.546, 9.016, 5.023], [1.162, 9.102, 11.281], [6.987, 0.029, 8.375], [0.841, 7.789, 6.879], [8.214, 6.169, 5.253], [1.482, 3.083, 5.648], [4.11, 7.262, 10.744], [4.201, 1.241, 11.499], [6.249, 7.796, 5.942], [5.566, 3.624, 6.897], [1.78, 5.289, 8.971], [2.675, 6.128, 12.742], [0.8, 0.3, 9.293], [2.477, 4.132, 6.416], [10.492, 2.224, 7.592], [9.892, 1.44, 12.486], [5.548, 1.328, 10.531], [2.99, 9.222, 9.327], [5.614, 2.924, 15.161], [5.664, 2.043, 7.21], [4.088, 3.887, 6.269], [4.992, 8.235, 8.269], [1.886, 9.997, 10.225], [6.736, 4.058, 5.849], [0.185, 5.526, 9.041], [9.41, 3.754, 5.666], [2.804, 0.482, 21.306], [0.505, 2.196, 17.811], [1.391, 5.739, 21.791], [6.234, 7.905, 17.484], [6.66, 0.576, 17.461], [8.012, 2.24, 23.27], [8.014, 9.236, 23.272], [9.881, 7.604, 19.13], [0.276, 0.489, 21.506], [5.527, 3.99, 21.506], [-0.046, 9.24, 23.318], [2.173, 8.079, 15.919], [9.308, 0.488, 22.898], [6.946, 2.159, 19.682], [8.527, 9.229, 17.813], [1.392, 9.239, 21.791], [9.736, 0.789, 18.732], [8.013, 5.74, 23.273], [2.006, 3.705, 17.495], [5.282, 6.07, 17.794], [9.828, 3.724, 18.41], [0.382, 1.929, 15.909], [4.078, 1.038, 17.756], [4.61, 4.044, 17.966], [2.816, 0.364, 19.16], [1.796, 4.764, 13.967], [8.055, 7.483, 21.313], [2.762, 9.236, 23.264], [8.056, 0.484, 21.315], [-0.047, 2.24, 23.319], [5.225, 9.7, 17.366], [1.593, 6.329, 15.228], [7.944, 7.579, 18.974], [5.528, 0.491, 21.505], [2.802, 3.986, 21.308], [0.274, 3.989, 21.503], [4.055, 7.489, 22.892], [5.975, 9.849, 15.206], [6.644, 9.24, 21.798], [1.39, 2.24, 21.79], [6.852, 9.259, 19.712], [5.201, 2.239, 23.319], [4.024, 9.171, 18.972], [5.968, 5.472, 15.996], [8.505, 6.475, 17.215], [4.055, 0.488, 22.891], [9.308, 3.988, 22.897], [0.025, 9.297, 18.112], [2.926, 3.498, 14.681], [0.277, 7.488, 21.505], [5.528, 7.49, 21.507], [2.818, 7.498, 19.193], [4.055, 3.988, 22.892], [5.202, 5.738, 23.32], [1.505, 0.267, 17.669], [4.235, 9.601, 14.075], [1.525, 9.26, 19.725], [6.642, 2.24, 21.797], [2.76, 2.237, 23.261], [2.762, 5.74, 23.262], [-0.045, 5.738, 23.317], [9.307, 7.488, 22.897], [8.771, 10.525, 15.478], [7.806, 0.43, 19.108], [2.804, 7.484, 21.306], [6.833, 5.814, 19.377], [1.923, 2.247, 19.594], [8.052, 3.987, 21.315], [6.643, 5.74, 21.799], [5.202, 9.241, 23.319], [2.972, 4.219, 19.23], [7.52, 3.342, 16.799], [1.166, 3.406, 12.098], [0.113, 5.703, 17.426], [5.238, 5.437, 12.335], [2.88, 0.498, 11.056], [0.363, 7.827, 12.832], [1.418, 7.771, 17.739], [3.722, 9.394, 16.046], [2.128, 9.318, 14.159], [-0.117, 4.403, 14.537], [0.164, 0.239, 14.742], [3.819, 2.787, 16.45], [0.202, 8.868, 15.974], [4.123, 5.964, 19.521], [8.939, 6.509, 13.941], [6.39, 3.535, 12.141], [7.792, 3.899, 18.909], [1.596, 5.692, 19.539], [3.62, 6.988, 17.211], [7.131, 1.213, 15.416], [8.043, 8.25, 15.577]]}, "notes_on_the_results": {"known_limit": "Where our DFT code holds a lanthanide's 4f shell in the core, it uses pslibrary's PAW files with an added f projector. That projector was set by agreement with VASP, so a repeat in VASP isn't wholly independent. "}, "run_times": ["melt and quench of 2 cells with the learned potential PET-MAD, 64 runs (164 atoms): 2,121 to 5,505 s each on 4 vCPUs (AMD EPYC, Intel Xeon).", "r²SCAN relaxation in our DFT code, 128 runs (164 atoms): 119 to 1,366 s each on 16 vCPUs (AMD EPYC, Intel Xeon).", "HSE06 single point in our DFT code, 4 runs (164 atoms): 464 to 1,400 s each on 16 vCPUs (AMD EPYC, Intel Xeon)."]}